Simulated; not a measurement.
{"formula": "CH3NH3AsO2·H2O", "space_group": "P2_1", "property": "dielectric response", "method": {"name": "r²SCAN perturbation theory for the field, and r²SCAN+rVV10 finite displacements for the vibrations, at 0 K", "program": "dft"}, "notes": ["Harmonic stretches of bonds to H lie several per cent above the real ones.", "Any group that turns in the real crystal, and would add to the static permittivity, is held here in one orientation.", "The indices and the reflectance, at normal incidence, hold well below the gap and above the vibrations, and the polarisability is by Clausius and Mossotti's relation. A single permittivity is a mean over directions, and the single index and the reflectance follow from the mean electronic permittivity. The principal indices are listed lowest first, and the birefringence is their spread.", "Tensors have x along a and y in the plane of a and b, and a Born tensor is that of the atom at its site's listed position, with a row for each direction of the field. An element's sites are numbered in the structure's order.", "The listed frequencies are harmonic, at Γ and transverse, with each degenerate set given once. Stability away from Γ wasn't calculated.", "The static permittivity is for a cell that keeps its shape, so it leaves out any part from a piezoelectric strain.", "The remaining notes are on the crystal's structure and ground state.", "The gap in r²SCAN+rVV10 is typically 20 to 30% too narrow, by our tests."], "values": {"static_permittivity": 5.27, "electronic_permittivity": 2.58, "ionic_permittivity": 2.69, "refractive_index": 1.61, "principal_refractive_indices": [1.555, 1.602, 1.662], "birefringence": 0.107, "reflectance_below_the_gap": 0.054, "electronic_polarisability_Å3_per_formula_unit": 10.6, "static_permittivity_tensor": [[4.3, 0, -0.52], [0, 6.05, 0], [-0.52, 0, 5.46]], "electronic_permittivity_tensor": [[2.45, 0, -0.06], [0, 2.76, 0], [-0.06, 0, 2.54]], "born_charges_e": [{"site": "C", "mean": 0.24, "tensor": [[0.13, 0.02, -0.23], [0.01, 0.09, -0.02], [-0.16, 0, 0.52]]}, {"site": "H1", "mean": 0.43, "tensor": [[0.67, 0.06, 0.3], [0.08, 0.34, 0.08], [0.35, 0.07, 0.28]]}, {"site": "H2", "mean": 0.08, "tensor": [[0.03, 0.01, 0.03], [0, 0.12, 0], [-0.02, 0, 0.08]]}, {"site": "H3", "mean": 0.07, "tensor": [[0.1, -0.05, 0.02], [-0.03, 0.01, -0.02], [0, 0, 0.09]]}, {"site": "H4", "mean": 0.61, "tensor": [[0.68, 0.72, -0.07], [0.51, 1.01, -0.09], [-0.15, -0.27, 0.15]]}, {"site": "H5", "mean": 0.62, "tensor": [[0.66, -0.69, -0.06], [-0.53, 1.05, 0.07], [-0.13, 0.26, 0.15]]}, {"site": "H6", "mean": 0.08, "tensor": [[0.11, 0.03, 0.01], [0.01, 0.04, 0.03], [0, 0, 0.09]]}, {"site": "H7", "mean": 0.63, "tensor": [[0.31, -0.03, 0.12], [-0.02, 0.19, 0], [0.3, -0.03, 1.4]]}, {"site": "H8", "mean": 0.65, "tensor": [[0.34, 0.06, -0.07], [-0.02, 0.96, -0.47], [-0.04, -0.57, 0.64]]}, {"site": "As", "mean": 2.3, "tensor": [[1.69, 0.2, -0.45], [0.39, 2.95, 0.3], [-0.53, -0.31, 2.25]]}, {"site": "O1", "mean": -1.72, "tensor": [[-2.1, -0.09, 0.35], [0.12, -1.46, -0.05], [0.9, 0, -1.61]]}, {"site": "O2", "mean": -1.85, "tensor": [[-0.88, -0.26, -0.06], [0.43, -2.94, 1.37], [-0.52, 0.69, -1.74]]}, {"site": "O3", "mean": -1.31, "tensor": [[-0.85, -0.06, 0.03], [-0.06, -1.31, -0.06], [-0.12, -0.09, -1.78]]}, {"site": "N", "mean": -0.82, "tensor": [[-0.89, -0.02, 0.08], [0.04, -1.05, 0.04], [0.13, 0.02, -0.53]]}], "infrared_active_frequencies_cm-1": [54, 65, 71, 94, 97, 105, 111, 116, 125, 128, 136, 150, 158, 180, 193, 202, 207, 238, 243, 243, 248, 259, 332, 348, 362, 362, 396, 447, 548, 554, 591, 593, 653, 670, 755, 761, 768, 777, 820, 849, 928, 994, 1001, 1011, 1012, 1016, 1021, 1324, 1330, 1338, 1339, 1456, 1457, 1494, 1504, 1509, 1515, 1574, 1579, 1663, 1665, 1681, 1686, 1692, 1692, 2777, 2777, 2882, 2885, 3041, 3043, 3129, 3130, 3142, 3142, 3180, 3277, 3283, 3292, 3353, 3372], "permittivity_that_each_adds": [0.0, 0.0, 0.01, 0.35, 0.07, 0.19, 0.02, 0.03, 0.05, 0.02, 0.01, 0.1, 0.0, 0.03, 0.01, 0.17, 0.02, 0.03, 0.2, 0.04, 0.08, 0.02, 0.04, 0.06, 0.26, 0.04, 0.03, 0.08, 0.04, 0.22, 0.01, 0.0, 0.01, 0.17, 0.01, 0.03, 0.0, 0.0, 0.08, 0.0, 0.01, 0.0, 0.01, 0.0, 0.0, 0.0, 0.01, 0.0, 0.0, 0.0, 0.0, 0.0, 0.0, 0.0, 0.0, 0.0, 0.0, 0.0, 0.0, 0.0, 0.0, 0.0, 0.0, 0.0, 0.0, 0.0, 0.04, 0.03, 0.0, 0.0, 0.0, 0.0, 0.0, 0.0, 0.0, 0.01, 0.03, 0.0, 0.01, 0.0, 0.0], "other_optical_frequencies_cm-1": [], "highest_polar_longitudinal_frequency_cm-1": 3384}, "structure": {"cell": {"a": 5.411, "b": 4.652, "c": 10.226, "beta": 94.47}, "sites": [["C", "2a", 0.0411, 0, 0.1603], ["H", "2a", 0.1102, 1.0002, 0.3623], ["H", "2a", 0.1212, 0.4986, 0.9097], ["H", "2a", 0.149, 0.1939, 0.1462], ["H", "2a", 0.1491, 0.6806, 0.6899], ["H", "2a", 0.1453, 0.3096, 0.6904], ["H", "2a", 0.1549, 0.8116, 0.145], ["H", "2a", 0.4206, 0.0025, 0.85], ["H", "2a", 0.4989, 0.8283, 0.9804], ["As", "2a", 0.4371, 0.4883, 0.395], ["O", "2a", 0.3004, 0.9944, 0.6877], ["O", "2a", 0.4349, 0.1094, 0.4431], ["O", "2a", 0.4859, 0.5156, 0.0635], ["N", "2a", 0.0415, 0.4964, 0.7048]], "relaxed_in": "r²SCAN+rVV10", "starting_structure": "a measured one from the Crystallography Open Database"}, "ground_state": {"method": "r²SCAN+rVV10", "program": "dft", "energy_above_hull_meV_per_atom": 66, "magnetic_order": "none"}, "notes_on_the_results": {"notes": ["Of the 2.69 that the ions add to the mean permittivity, 0.35 comes from the vibration at 94 cm⁻¹ (kinetic energy 50% O, 21% C, 12% N and 11% H), 0.26 from that at 362 cm⁻¹ (79% O and 10% N) and 0.22 from that at 554 cm⁻¹ (91% O). The polar vibrations' mean frequency, weighted by what each adds and taken over inverse squares, is 168 cm⁻¹.", "The lowest optical vibration's kinetic energy is 74% O and 16% As, and the highest one's 95% H."], "on_the_method": {"known_error": "In our tests against measurements, in r²SCAN, electronic permittivities of main-group and closed-shell compounds were typically 4% too high (65 crystals), and static ones under 20 were 4% off (85, mostly measured at room temperature), but no tested crystal was molecular or hydrogen-bonded."}}, "run_times": {"this_property": ["r²SCAN+rVV10 finite-difference Γ-point phonons with their ground state (28 atoms, 40 k-points): 3.9 min on 16 vCPUs (AMD EPYC).", "r²SCAN DFPT permittivity and Born charges with their ground state (28 atoms, 40 k-points, further k-points of its own for the field's response): 8 s on 16 vCPUs (AMD EPYC).", "Together these used 64 vCPU-minutes."]}}